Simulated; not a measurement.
{"formula": "SrCN2", "space_group": "R-3m", "property": "an insulator's band gap by Slater's half-occupation idea, a semilocal stand-in for GW", "method": {"name": "the DFT-1/2 method, starting from the crystal as relaxed in r²SCAN", "program": "VASP 6.6.1; Quantum ESPRESSO 7.5 for the free atoms' tabulated potentials", "run_in": "PBEsol-1/2", "in_general": "Ferreira, Marques and Teles's method (2008) adds to PBEsol the change in an atom's potential on losing half an electron, cut off to give the widest gap. It is self-consistent, without spin–orbit coupling. Against Tran and Blaha's measured gaps (2017), ours average 0.3 eV too wide for 32 semiconductors (at worst 1.0), and too narrow for five wide-gap oxides (0.5), seven wide-gap halides (1.0), and copper(I) oxide and halides (0.9). Quantum ESPRESSO's atomic code gives that change in the potential, and VASP the levels. Our own scripts trim the change, add it to the PAW data, choose the shells and radii, and find the band edges.", "caveats": ["Its base functional and its rule for d shells were kept here partly because the alternatives overshot measured gaps further, and this crystal may have been among those compared."]}, "values": {"band_gap_in_PBEsol-1/2_in_eV": 5.99, "excess_of_the_least_direct_gap_over_the_band_gap_in_PBEsol-1/2_in_eV": 0.05}, "structure": {"cell": {"a": 3.973, "c": 15.095}, "sites": [["Sr", "3a", 0, 0, 0], ["C", "3b", 0, 0, 0.5], ["N", "6c", 0, 0, 0.4185]], "relaxed_in": "r²SCAN", "starting_structure": "a measured one from the Crystallography Open Database"}, "notes_on_the_results": {"notes": ["Band gap in PBEsol-1/2, by VASP, on the structure that r²SCAN gave: 5.99 eV, indirect, from the zone-boundary point k = (0, 0, 1.5) to the zone-boundary point k = (0.5, 0, 0.5). The least direct gap is 6.04 eV, at the zone-boundary point k = (0, 0, 1.5). Here k is in the reciprocal axes of the conventional cell.", "In plain PBEsol, the valence top's projection on the atoms' orbitals is 92% N p. Half an electron was taken from N 2p.", "The radius was scanned on a coarser k-mesh, where plain PBEsol gives a gap of 3.14 eV. With N 2p's potential cut off at 1.33, 1.55 and 1.82 Å, the gap is 5.36, 5.96 and 5.65 eV, so 1.59 Å was taken, at the peak of a curve through those.", "With the correction, the projection is 92% N p at the valence top, and 43% C p, 30% Sr d and 17% N p at the conduction bottom.", "Band gap in r²SCAN itself, by our DFT code in the ground state: 3.55 eV, indirect, from the zone-boundary point k = (0, 0, 1.5) to Γ."]}, "run_times": {"this_calculation": ["VASP, PBEsol-1/2 ground state and band-edge search, with the coarser runs that choose the correction (4 atoms, 196 k-points): 56 s on 16 vCPUs (Intel Xeon)."]}}